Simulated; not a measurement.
{"formula": "C12H16Cl2O3S", "space_group": "P-1", "property": "orbital make-up of the electronic states", "method": {"name": "r²SCAN+rVV10, with Löwdin's projections of the states", "program": "our DFT code", "known_error": "In our tests on 61 crystals, our DFT code and VASP agreed within 0.05 eV on a centre and 1 point on a share nine times in ten, but another choice of orbitals often changes a share by 10 to 60% of itself, and typically moves a centre by 0.1 eV, or by 0.3 for an early metal's d and 0.7 for a metal's p."}, "notes": ["Our DFT code projects the states on free atoms' orbitals, made orthogonal by Löwdin's method, and our own script averages over energy, so counts and shares are approximate.", "A shell's centre is the mean energy of the middle 80% of its filled states, over all its element's atoms, and its marks are the means around their 10% and 90% points. Its count includes its share of the bonds, so a formally empty shell has one too.", "What a shell has below the lowest energy that is counted, as in the 2s bands of N, O and F, is left out, so its count can be short.", "Energies are from the valence-band top, and states are counted down to −12 eV. A shell may have gaps between its marks, so its centre is a mean and needn't be a level. Weight in a distant band can pull a mark far out, and the centre too.", "The shares of the highest filled and the lowest empty state are means over any states that are degenerate with them. Those within 0.3 eV can differ, since a flatter band nearby can outweigh that state.", "The rest of the states lies in shells that aren't named, such as most elements' outer s, or in no orbital, as between the atoms.", "The remaining notes are on the crystal's structure and ground state.", "In a crystal of molecules, the gap in r²SCAN+rVV10 was typically 35 to 45% narrower than by G₀W₀ in our tests."], "structure": {"cell": {"a": 7.363, "b": 10.133, "c": 10.42, "alpha": 111.95, "beta": 99.62, "gamma": 103.93}, "sites": [["C", "2i", 0.0354, 0.3003, 0.179], ["C", "2i", 0.084, 0.3671, 0.0751], ["C", "2i", 0.1719, 0.281, 0.9625], ["C", "2i", 0.1969, 0.7614, 0.5425], ["C", "2i", 0.2095, 0.8728, 0.4949], ["C", "2i", 0.2043, 0.2892, 0.2734], ["C", "2i", 0.2127, 0.3506, 0.8604], ["C", "2i", 0.3005, 0.8012, 0.6839], ["C", "2i", 0.3234, 0.0232, 0.5852], ["C", "2i", 0.3258, 0.1398, 0.5295], ["C", "2i", 0.4173, 0.9491, 0.7755], ["C", "2i", 0.4287, 0.0591, 0.7251], ["H", "2i", 0.0472, 0.6202, 0.9782], ["H", "2i", 0.0766, 0.8104, 0.8852], ["H", "2i", 0.084, 0.3708, 0.8136], ["H", "2i", 0.108, 0.6454, 0.4715], ["H", "2i", 0.1303, 0.8438, 0.3852], ["H", "2i", 0.1514, 0.2437, 0.3448], ["H", "2i", 0.1827, 0.1548, 0.5139], ["H", "2i", 0.2686, 0.2127, 0.2066], ["H", "2i", 0.255, 0.2764, 0.7736], ["H", "2i", 0.3014, 0.2648, 0.0132], ["H", "2i", 0.3165, 0.3989, 0.3388], ["H", "2i", 0.3319, 0.4578, 0.9175], ["H", "2i", 0.3542, 0.1036, 0.4244], ["H", "2i", 0.4342, 0.2493, 0.6022], ["H", "2i", 0.4985, 0.9785, 0.8846], ["H", "2i", 0.4796, 0.8258, 0.2029], ["O", "2i", 0.0497, 0.6007, 0.7259], ["O", "2i", 0.3101, 0.5314, 0.646], ["O", "2i", 0.3824, 0.7287, 0.896], ["S", "2i", 0.2775, 0.66, 0.7449], ["Cl", "2i", -0.0061, 0.0916, 0.8581], ["Cl", "2i", 0.2568, 0.5566, 0.1786]], "relaxed_in": "r²SCAN+rVV10", "starting_structure": "a measured one from the Crystallography Open Database"}, "values": {"filled_shells": {"C 2p": {"electrons_per_atom": 2.9, "centre_eV": -4.18, "lower_mark_eV": -8.4, "upper_mark_eV": -0.9}, "H 1s": {"electrons_per_atom": 0.7, "centre_eV": -4.71, "lower_mark_eV": -9.7, "upper_mark_eV": -2.2}, "O 2p": {"electrons_per_atom": 4.7, "centre_eV": -3.32, "lower_mark_eV": -7.4, "upper_mark_eV": -1.4}, "S 3p": {"electrons_per_atom": 1.4, "centre_eV": -6.65, "lower_mark_eV": -9.7, "upper_mark_eV": -3.5}, "Cl 3p": {"electrons_per_atom": 5.1, "centre_eV": -2.02, "lower_mark_eV": -5.4, "upper_mark_eV": -0.9}}, "shares_within_0.3_eV_of_the_valence_band_top_percent": {"C 2p": 85, "O 2p": 8, "H 1s": 4, "Cl 3p": 2, "the rest": 1}, "shares_within_0.3_eV_of_the_conduction_band_bottom_percent": {"C 2p": 77, "O 2p": 6, "S 3p": 5, "H 1s": 4, "Cl 3p": 1, "the rest": 7}, "shares_of_the_highest_filled_state_percent": {"C 2p": 84, "O 2p": 11, "H 1s": 4, "Cl 3p": 1, "the rest": 1}, "shares_of_the_lowest_empty_state_percent": {"C 2p": 74, "O 2p": 6, "S 3p": 6, "H 1s": 5, "Cl 3p": 2, "the rest": 8}}, "ground_state": {"method": "r²SCAN+rVV10", "program": "our DFT code", "energy_above_hull_meV_per_atom": 179, "magnetic_order": "none"}, "run_times": {"this_property": ["Our DFT code, r²SCAN+rVV10 single point with density of states (68 atoms, 36 k-points, 336-point k-mesh for the density of states): 3.6 min on 16 vCPUs (Intel Xeon)."]}}